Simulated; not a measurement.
{"material": "rutile TiO₂ with 1 Y for Ti and 1 P for Ti in 8 formula units, in the lowest arrangement found, stress-free", "wanted": "its permittivity, soft modes and gap, as a capacitor's dielectric", "series": ["rutile TiO₂ with 1 M for Ti and 1 P for Ti in 8 formula units, in the lowest arrangement found, stress-free: M changes", "rutile TiO₂ with 1 Y for Ti in 8 formula units, made neutral, in the lowest arrangement found, stress-free: what makes it neutral changes", "rutile TiO₂ with 1 Y for Ti and 1 M for Ti in 8 formula units, in the lowest arrangement found, stress-free: M changes", "rutile TiO₂ with n times 1 Y for Ti and 1 P for Ti, in the lowest arrangement found, stress-free: the share changes"], "method": "Plane-wave PAW DFT in VASP 6.6.1 (a patched build, r10 and r13), at 0 K and without spin, in a neutral periodic cell, Ti₆YPO₁₆. It has a cutoff of 600 eV, mostly the GW potentials, a correction for Pulay stress, and 16 k-points, moved a quarter of a step off Γ. The learned potential PET-MAD relaxed all 4 distinct arrangements of the added and missing atoms. It then searched for distortions from 37 shaken starts, and PBEsol relaxed its lowest minimum. As the cell repeats, its added Y and P atoms form endless rows of sites under 4.7 Å apart. Each functional relaxed the atoms and the lattice itself, and went on downhill wherever a vibration at Γ was unstable, alone or with a strain, whose stiffness was taken from the learned potential. So only distortions with this cell's period were tried. Force constants are by central differences: along all 69 directions in PBEsol, and along the soft and polar ones (11 in r²SCAN+rVV10 and 12 in the LDA) in the others, with PBEsol's between the rest. Optical permittivities and Born charges are by perturbation theory, which VASP doesn't have for meta-GGAs. So each permittivity that is labelled r²SCAN+rVV10 has that functional's structure and forces, but PBEsol's optical part and Born charges on that structure. For fields of 1 MV/cm, the atoms are relaxed at fixed strain under the field's forces on their zero-field Born charges, with the symmetry that the field leaves. Gaps are on a finer mesh through Γ. A hybrid's is for the r²SCAN+rVV10 structure, as PBEsol's gap there plus the hybrid's change from it on a coarse mesh. The dielectric-dependent hybrid is PBE0 with its share of exact exchange set to 1 over PBEsol's mean optical permittivity there.", "definitions": "Permittivities are relative and at fixed strain, for one domain with classical ions at 0 K, and have no part from moving walls, hopping defects or carriers. a, b and c are the conventional axes of the ideal rutile structure, as this cell deforms them. Where it shears them, values along a, b and c are along the three perpendicular directions that lie nearest to them. A mean is a third of the trace. A numerical range is for every force constant being 0.1 eV/Å² stiffer or softer, and a permittivity is given as over a value where a direction that carries a dipole is too flat to resolve. The permittivity between two fields is the change in electric displacement over the change in field, each applied to the relaxed cell. An axis's soft mode is the lowest transverse vibration that gives at least a tenth of the ions' permittivity along it, or else the one that gives most. Where several give about a tenth, a slight change in the forces can change which that is. A negative frequency is an imaginary one. A polar distortion is one that allows a polarisation which the ions on their ideal sites wouldn't, and may be only a dopant's off-centring. Shifts are from the nearest ideal sites, less the anions' mean shift. Their polarisation has no part from the electrons, and includes that of the atoms that move around a dopant or vacancy, which isn't ferroelectricity. Space groups hold within 0.012 Å, and coordinations are Hoppe's effective ones. A cell's framework is the bonds of the cations on Ti's sites, up to 1.3 times each one's mean length. The cell counts as its phase while it keeps most of the ideal framework's bonds, gains few others, and keeps roughly its shape, so it may be tilted, distorted, or rebuilt around a dopant.", "known_errors": ["Against measurements, where the first method is judged by marks that were set beforehand. In these checks alone, a cell with any polar distortion counts as having a 1/ε of 0, since none of the measured crystals is ferroelectric.", "1/ε of rutile, anatase, SnO₂ and GeO₂ at room temperature, in r²SCAN+rVV10, PBEsol and the LDA: 7 values are off by a mean 27%, 31% and 21%, or with signs −23%, −31% and −19% (mark 20%). That misses.", "1/ε of rutile, titanates and BaZrO₃ under 50 K, in r²SCAN+rVV10, PBEsol and the LDA: 6 values are off by a mean 32%, 49% and 31%, or with signs −27%, −49% and −2.7% (mark 20%). That misses.", "1/ε between undoped oxides or their axes, in r²SCAN+rVV10, PBEsol and the LDA: 20 changes are off by 23%, 24% and 26% of their mean size (mark 50%); the sign is right in 20, 20 and 20 of 20 (mark 80%). That passes. Scored again afterwards, with each polar cell's own permittivity: 20 changes are off by 24%, 26% and 26% of their mean size; the sign is right in 20, 19 and 20 of 20.", "1/ε with doping or alloying, in rutile, perovskites and MgO, where Al in rutile has only a sign, in r²SCAN+rVV10, PBEsol and the LDA: 7 changes are off by 132%, 122% and 136% of their mean size (mark 50%); the sign is right in 8, 5 and 7 of 10 (mark 80%). That misses. Scored again afterwards, with each polar cell's own permittivity: 7 changes are off by 62%, 72% and 63% of their mean size; the sign is right in 8, 6 and 7 of 10.", "SrTiO₃'s permittivity between ±1 MV/cm at room temperature, from a fit that is probably extrapolated, and which of two directions in rutile a field lowers more, in r²SCAN+rVV10, PBEsol and the LDA: 1 value is off by 39%, 54% and 17%, or with signs 39%, 54% and 17% (mark 30%); the sign is right in 1, 1 and 1 of 1 (mark 100%). That misses.", "Undoped oxides' soft modes at room temperature, in r²SCAN+rVV10, PBEsol and the LDA: 11 values are off by a mean 17%, 27% and 15%, or with signs −14%, −27% and −9% (mark 15%). That misses.", "Undoped oxides' lattice constants at room temperature, in r²SCAN+rVV10, PBEsol and the LDA: 12 values are off by a mean 0.2%, 0.3% and 1.2%, or with signs −0.2%, −0.3% and −1.2% (mark 0.5%). That passes.", "Undoped oxides' optical permittivity, which for the first method is PBEsol's on its structure, in r²SCAN+rVV10, PBEsol and the LDA: 7 values are off by a mean 15%, 16% and 15%, or with signs 15%, 16% and 15% (mark 10%). That misses.", "Undoped oxides' gaps, mostly optical ones, in HSE06, the dielectric-dependent hybrid, r²SCAN+rVV10, PBEsol and the LDA: 18 values are off by a mean 8%, 6%, 29%, 42% and 40%, or with signs −2.6%, 3.0%, −29%, −42% and −40% (mark 10%); 11 changes are off by 38%, 20%, 38%, 48% and 43% of their mean size (mark 50%); the sign is right in 10, 11, 10, 9 and 10 of 11 (mark 80%). That passes.", "Undoped rutile TiO₂ is much too soft here. Its permittivity in r²SCAN+rVV10 is about 270 along a and 440 along c, against a measured 90 and 167 at room temperature, and 115 and 251 at 4 K (Samara and Peercy). So it probably turns polar too readily with strain or dopants. In PBEsol even the stress-free crystal distorts, by its vibration at (½, ½, ¼), which the real one doesn't.", "A ferroelectric cell's permittivity is that of one frozen domain. So a dopant or strain that makes it more polar can lower it here, and yet raise it at room temperature, by bringing the Curie point nearer. No such permittivity has a check against measurements.", "A finer k-mesh moved a soft mode's force constant by up to 0.1 eV/Å² in rutile, anatase and SrTiO₃, which is about 3% of a permittivity of 100, and 30% of one of 1,000. Equivalent axes can differ by as much. Four cases were repeated whole on finer meshes, which moved their gaps by under 1%.", "In the first 63 repeats in Quantum ESPRESSO, with other potentials, PBEsol's 1/ε differed by a median 3%. Soft crystals differed more: KTaO₃'s permittivity was about 330 here and 2,500 there, and BaO's 109 and 75.", "A doped cell is one arrangement, and not an average over them. So the arrangement, and the cell's shape, can decide the sign of a change, and of a trend with the share.", "The learned potential slightly favours polar forms. Of the first 135 cells that were searched again from another seed, two ended lower, by 1 and 4 meV per formula unit. "], "doubts": ["Some of these results are doubtful; see the notes after them."], "static_permittivity_along_a_b_c": {"r²SCAN+rVV10": [50.1, 43.6, 40.7], "PBEsol": [52.0, 45.8, 42.8], "LDA": [49.0, 42.6, 39.6]}, "mean_static_permittivity": {"r²SCAN+rVV10": 44.8, "PBEsol": 46.9, "LDA": 43.7}, "principal_static_permittivities": {"r²SCAN+rVV10": [38.1, 43.5, 52.8], "PBEsol": [39.7, 45.9, 55.0], "LDA": [36.1, 42.2, 52.9]}, "optical_permittivity_along_a_b_c": {"PBEsol on the r²SCAN+rVV10 structure": [5.76, 5.49, 6.41], "PBEsol": [5.72, 5.47, 6.4], "LDA": [5.86, 5.61, 6.49]}, "along a (the most polarisable axis in PBEsol)": {"static_permittivity's_numerical_range": {"r²SCAN+rVV10": [48.3, 52.2], "PBEsol": [50.1, 54.3], "LDA": [47.2, 51.2]}, "permittivity_between_fields_of_±1_MV_per_cm": {"r²SCAN+rVV10": 50.2, "PBEsol": 52.2, "LDA": 49.3}, "polarisation_gained_in_each_field_uC_per_cm2": {"r²SCAN+rVV10": [4.48, 4.23], "PBEsol": [4.6, 4.47], "LDA": [4.41, 4.13]}, "energy_stored_in_each_field_J_per_cm3": {"r²SCAN+rVV10": [2.25, 2.08], "PBEsol": [2.31, 2.22], "LDA": [2.23, 2.05]}}, "soft_mode_along_a_b_c_per_cm": {"r²SCAN+rVV10": [91, 101, 193], "PBEsol": [84, 84, 185], "LDA": [89, 89, 189]}, "its_share_of_the_ions'_permittivity": {"r²SCAN+rVV10": [0.14, 0.17, 0.18], "PBEsol": [0.16, 0.11, 0.22], "LDA": [0.13, 0.16, 0.16]}, "the_cell's_lowest_and_highest_optical_vibration_per_cm": {"PBEsol": [69, 1047]}, "gap_eV": {"r²SCAN+rVV10": 2.71, "PBEsol": 2.35, "LDA": 2.29, "HSE06": 3.92, "dielectric-dependent hybrid": 3.91}, "dielectric-dependent_hybrid's_share_of_exact_exchange": 0.17, "space_group": {"r²SCAN+rVV10": "P1, with a polar distortion", "PBEsol": "P1, with a polar distortion", "LDA": "P1, with a polar distortion"}, "a_b_c_A": {"r²SCAN+rVV10": [4.741, 4.625, 3.019], "PBEsol": [4.744, 4.641, 3.012], "LDA": [4.702, 4.571, 2.988]}, "angles_deg": {"r²SCAN+rVV10": [88.4, 92.0, 91.4], "PBEsol": [88.3, 92.0, 91.5], "LDA": [88.4, 92.0, 91.2]}, "volume_per_formula_unit_A3": {"r²SCAN+rVV10": 33.06, "PBEsol": 33.12, "LDA": 32.07}, "mean_polar_shift_of_Ti_along_a_b_c_A": {"r²SCAN+rVV10": [-0.013, 0.062, -0.098], "PBEsol": [-0.014, 0.064, -0.102], "LDA": [-0.012, 0.061, -0.099]}, "polarisation_of_the_ions'_shifts_by_formal_charges_uC_per_cm2": {"r²SCAN+rVV10": 32.8, "PBEsol": 33.1, "LDA": 33.2}, "what_explains_them_in_r²SCAN+rVV10": {"by_element": {"Y": {"mean_bond_A": 2.227, "shortest_bond_A": 2.173, "coordination": 5.9, "largest_shift_A": 0.37, "mean_PBEsol_born_charge_along_a_b_c_e": [3.96, 3.94, 5.01]}, "Ti": {"mean_bond_A": 1.918, "shortest_bond_A": 1.765, "coordination": 4.9, "largest_shift_A": 0.27, "mean_PBEsol_born_charge_along_a_b_c_e": [5.59, 5.24, 6.41]}, "P": {"mean_bond_A": 1.544, "shortest_bond_A": 1.536, "coordination": 4.0, "largest_shift_A": 0.76, "mean_PBEsol_born_charge_along_a_b_c_e": [3.91, 3.99, 4.45]}, "O": {"largest_shift_A": 0.62, "mean_PBEsol_born_charge_along_a_b_c_e": [-2.59, -2.46, -2.99]}}, "framework's_bonds": {"ideal": 48, "lost": 2, "new": 0}, "valence_edge": {"over_the_mean_potential_at_the_oxygen_cores_eV": 122.6, "elements'_shares": {"O": 0.97}}, "conduction_edge": {"over_the_mean_potential_at_the_oxygen_cores_eV": 125.31, "elements'_shares": {"Ti": 0.93, "O": 0.07}}}, "changes": {"from": "rutile TiO₂, stress-free", "1000 over the mean static permittivity": {"r²SCAN+rVV10": 19.2, "PBEsol": 19.2, "LDA": 18.8, "methods_agree_on_the_sign": "yes"}, "the permittivity between fields of ±1 MV/cm along the most polarisable axis": {"r²SCAN+rVV10": -253.8, "PBEsol": -362.8, "LDA": -222.7, "methods_agree_on_the_sign": "yes"}, "the gap, in eV": {"r²SCAN+rVV10": 0.5, "PBEsol": 0.48, "LDA": 0.45, "HSE06": 0.52, "dielectric-dependent hybrid": 0.91, "methods_agree_on_the_sign": "yes"}}, "wholly_in_r²SCAN+rVV10": {"method": "The same structure and force constants, with r²SCAN+rVV10's own optical permittivity and Born charges, from finite fields on a k-mesh of their own. In tests in PBEsol, such meshes made the optical permittivity 2 to 3% too low.", "static_permittivity_along_a_b_c": [48.4, 42.2, 38.9], "optical_permittivity_along_a_b_c": [5.14, 4.9, 5.74]}, "r²SCAN+rVV10_structure": {"cell_A": [[4.685, 4.569, -0.017], [4.796, -4.679, -0.149], [-4.634, -0.03, -5.954]], "fractional_positions": {"Y": "0.3480 0.9193 0.7404", "Ti": "0.1103 0.6108 0.2421; 0.8955 0.3413 0.7561; 0.6373 0.1389 0.2500; 0.0106 0.9778 0.0185; 0.7453 0.7379 0.5152; 0.5173 0.5310 0.0284", "P": "0.3429 0.3408 0.5513", "O": "0.3369 0.2034 0.6699; 0.3892 0.5791 0.7421; 0.0135 0.7188 0.4560; 0.4353 0.7208 0.4659; 0.1516 0.3115 0.3255; 0.1001 0.8627 0.2073; 0.1961 0.4622 0.9875; 0.8675 0.0472 0.7351; 0.8875 0.6829 0.7610; 0.5586 0.2933 0.5181; 0.9128 0.2369 0.5008; 0.6229 0.4315 0.2441; 0.3029 0.0393 0.0407; 0.7144 0.0333 0.0248; 0.6063 0.8151 0.2288; 0.7973 0.4642 0.9906"}}, "notes_on_the_results": {"doubts": ["In r²SCAN+rVV10, PBEsol and the LDA the cell is polar, so its permittivity may be a frozen ferroelectric's, and far from that at room temperature."]}, "run_times": ["a search with the learned potential PET-MAD, 3 runs (24 atoms): 114 to 193 s each on 16 vCPUs (AMD EPYC).", "PBEsol relaxation in VASP, 13 runs (24 atoms): 59 to 368 s each on 16 vCPUs (AMD EPYC, Intel Xeon).", "PBEsol forces on displaced atoms in VASP, 16 runs (24 atoms): 782 to 1,374 s each on 16 vCPUs (AMD EPYC, Intel Xeon).", "r²SCAN+rVV10 relaxation in VASP, 5 runs (24 atoms): 281 to 1,064 s each on 16 vCPUs (AMD EPYC, Intel Xeon).", "PBEsol permittivity and Born charges by perturbation theory in VASP, 3 runs (24 atoms): 758 to 1,180 s each on 16 vCPUs (AMD EPYC).", "r²SCAN+rVV10 forces on displaced atoms in VASP, 9 runs (24 atoms): 549 to 1,234 s each on 16 vCPUs (AMD EPYC, Intel Xeon).", "LDA relaxation in VASP, 5 runs (24 atoms): 83 to 441 s each on 16 vCPUs (AMD EPYC, Intel Xeon).", "LDA forces on displaced atoms in VASP, 5 runs (24 atoms): 133 to 755 s each on 16 vCPUs (AMD EPYC, Intel Xeon).", "r²SCAN+rVV10 relaxation under constant forces in VASP, 2 runs (24 atoms): 1,195 to 1,325 s each on 16 vCPUs (AMD EPYC, Intel Xeon).", "r²SCAN+rVV10 levels on a fine mesh in VASP (24 atoms): 766 s on 16 vCPUs (AMD EPYC).", "PBEsol relaxation under constant forces in VASP, 2 runs (24 atoms): 404 to 409 s each on 16 vCPUs (AMD EPYC).", "PBEsol levels on a fine mesh in VASP, 5 runs (24 atoms): 229 to 360 s each on 16 vCPUs (AMD EPYC, Intel Xeon).", "LDA permittivity and Born charges by perturbation theory in VASP (24 atoms): 880 s on 16 vCPUs (AMD EPYC).", "LDA relaxation under constant forces in VASP, 2 runs (24 atoms): 491 to 497 s each on 16 vCPUs (AMD EPYC).", "LDA levels on a fine mesh in VASP (24 atoms): 350 s on 16 vCPUs (AMD EPYC).", "HSE06 single point in VASP, 4 runs (24 atoms): 561 to 730 s each on 32 vCPUs (AMD EPYC, Intel Xeon).", "dielectric-dependent hybrid single point in VASP (24 atoms): 663 s on 32 vCPUs (AMD EPYC).", "r²SCAN+rVV10 permittivity and Born charges in finite fields in VASP (24 atoms): 1,864 s on 32 vCPUs (Intel Xeon).", "a search with the learned potential PET-MAD (24 atoms): 190 s on 32 vCPUs (AMD EPYC)."]}